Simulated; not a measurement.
{"formula": "CsAuPo", "space_group": "Pmma", "property": "refractive index and optical absorption", "method": {"name": "r²SCAN+rVV10 by independent particles, moved to HSE06's gap, without excitons, local fields, phonons or spin–orbit coupling", "program": "dft", "known_error": "In our tests on 54 crystals with direct gaps over 1.2 eV, it missed the refractive index measured below the gap by 3% on average, while Abbe numbers were about a quarter too high, and absorption near the edge was often only half the measured."}, "notes": ["If p, d or f levels of Au and Po form a band edge, spin–orbit coupling mixes them, which can brighten a weak or forbidden transition, though not one that parity forbids, and can shrink the spread between polarisations.", "The onsets share the error of HSE06's gap. We have no test against measurement on compounds of Po or At, and in our tests on 56 of Tl, Pb or Bi, HSE06 without spin–orbit coupling missed the measured gap by 0.5 eV on average, and was usually too wide.", "The remaining notes are on the crystal's structure and ground state.", "Nearly all the compounds of Po from which the hull is built are copies of like elements' compounds, so a missing competing phase is likelier than usual.", "Without spin–orbit coupling, the gap in r²SCAN+rVV10 of a compound of Pb, Bi or Po can be far wider than the real one, as it is in PbTe and Bi₂Te₃.", "With spin–orbit coupling a gap in r²SCAN+rVV10 is usually too narrow, so it needn't be nearer the real one than the gap without."], "caution": "Some of these results are doubtful; see the notes after them.", "values": {"refractive_index_at_long_wavelengths": 2.68, "electronic_permittivity": 7.31, "refractive_index_at_589_nm": 3.38, "refractive_index_at_589_nm_by_polarisation": {"along a": 4.06, "along b": 2.28, "along c": 3.8}, "birefringence_at_long_wavelengths": 0.815, "birefringence_at_589_nm": 1.779, "abbe_number": null, "onset_of_direct_absorption_at_1_per_μm_eV": 1.91, "onset_above_band_gap_eV": 0.31, "onset_of_direct_absorption_at_10_per_μm_eV": 2.31, "direct_absorption_at_589_nm_per_μm": 5.2, "efficiency_of_an_ideal_solar_cell_0.5_μm_thick_by_direct_absorption_percent": 20.3}, "structure": {"cell": {"a": 5.959, "b": 5.506, "c": 7.372}, "sites": [["Cs", "2e", 0.25, 0, 0.2725], ["Au", "2b", 0, 0.5, 0], ["Po", "2f", 0.25, 0.5, 0.692]], "relaxed_in": "r²SCAN+rVV10", "starting_structure": "a guess, made by putting other elements into another crystal's structure, with its cell estimated from like compounds, by learned potentials and a fit to DFT's volumes"}, "ground_state": {"method": "r²SCAN+rVV10", "program": "dft", "energy_above_hull_meV_per_atom": 0, "magnetic_order": "none"}, "notes_on_the_results": {"notes": ["Every transition is moved up by 0.32 eV, which makes the least direct gap 1.62 eV, as in HSE06. The band gap in HSE06 is 1.60 eV, and without phonons nothing is absorbed between the two.", "The transition across r²SCAN+rVV10's least direct gap, at Γ, is weak: its Kane energy 2|p|²/m is 0.03 eV, as a mean over polarisations (0.00 along a, 0.08 along b and 0.00 along c). The first transition at that point whose mean Kane energy is 1 eV or more lies 0.59 eV higher.", "Some polarisation reaches 1 per μm at 1.88 eV, and at 2.62 eV all of them do, a spread of 0.74 eV. By axis, it is first reached at 1.88 eV along a, 2.62 eV along b and 2.29 eV along c.", "Up to 9 eV, the mean ε₂, smoothed by 0.1 eV, has peaks of 12 at 2.9 eV, 9.5 at 3.7 eV and 4.7 at 6.1 eV.", "Light of 589 nm lies above the direct gap, so the index there is the real part of a complex one, which we haven't tested and which can change fast with the wavelength. The mean index rises by 0.3353 from 656 to 486 nm, for an Abbe number of 7.1, which doesn't count, since the crystal absorbs at or near those wavelengths.", "The mean indices, the absorption, its onsets and the efficiency are from n and k averaged over the three principal polarisations, whose permittivities are the eigenvalues of the complex tensor. The electronic permittivity is the mean of those eigenvalues in the static limit, and so needn't be the mean index squared. At 589 nm the three polarisations have indices of 2.28, 3.80 and 4.06, and coefficients 4πk/λ of 0.16, 0.13 and 15 per μm. Where the polarisations differ much, a real film or powder can be far from their mean, depending on its grains' size and orientation.", "Sunlight (AM1.5G) offers 25.6 mA/cm² above the band gap of 1.60 eV, of which a film 500 nm thick on a mirror, with no reflection at its front, absorbs 17.2. With only the radiative loss of a perfect absorber with that gap, a film's efficiency would be 20.3%.", "Spin–orbit coupling, which is left out, narrows the least direct gap by 0.30 eV, and may move the onsets by as much. The absorption at 589 nm could then be much stronger. A solar cell's efficiency could be far from this one."]}, "run_times": {"this_property": ["HSE06 single point with band energies (6 atoms, 64 k-points, bands at 3 k-points): 27 s on 16 vCPUs (Intel Xeon).", "r²SCAN+rVV10 single point with independent-particle optics, 2 runs (6 atoms, 72 k-points): 25 s (1 k-point for the optics, 12 empty bands) and 3.7 min (41 empty bands, k·p interpolation between the k-points) on 4 vCPUs (Intel Xeon).", "Together these used 24 vCPU-minutes."]}}